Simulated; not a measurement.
{"formula": "C6H8Ag5N3O11S2", "space_group": "C2/m", "property": "relaxed structure and formation energy", "method": {"name": "r²SCAN+rVV10", "program": "dft", "known_error": "On molecular and organic crystals with hydrogen in our tests, none with a Hubbard U, it put 14 formation energies 0.1 eV per atom below their measured enthalpies, and made volumes 5% too small, on average. Its competing phases and elements may have used any of our builds. Put on one zero, their energies agreed within 0.13 meV per atom in nine of ten, but about one magnetic run in fifty ended in another state."}, "notes": ["The hull is built from a list of measured and predicted phases of these elements, in the same method. Most of those were relaxed by a learned potential and then loosely by DFT, which in a few left the potential's cell as it was.", "In our tests the cohesive energies of 22 transition metals missed by 0.4 eV per atom on average, and a compound carries its elements' errors in proportion.", "The formation energy leaves out zero-point energy, which matters with so much hydrogen, and in our tests those of compounds rich in N–H bonds lay 0.06 to 0.19 eV per atom below their measured enthalpies.", "An organic compound can lie far above the hull and still keep, since its bonds change only over high barriers.", "The groups are judged by their atoms' distances, and leave out bonds to metals.", "A label such as Ag1 counts that element's sites, in the structure's order.", "The formation energy is relative to fcc Ag, graphite, O₂ molecules, N₂ molecules, H₂ molecules and orthorhombic S₈.", "Our list of phases has no other structure of this formula, so none was compared.", "r²SCAN+rVV10 puts Cu's and Ag's filled d levels too high, so such a compound's gap is typically 0.6 to 1.1 eV too narrow, and can close."], "caution": "Some of these results are doubtful; see the notes after them.", "structure": {"cell": {"a": 11.501, "b": 22.507, "c": 5.807, "beta": 91.4}, "sites": [["Ag", "4i", 0.234, 0, 0.0644], ["Ag", "8j", 0.1335, 0.2619, 0.345], ["Ag", "8j", 0.2027, 0.3669, 0.8242], ["C", "4g", 0, 0.1412, 0], ["C", "4g", 0, 0.2648, 0], ["C", "8j", 0.0802, 0.171, 0.8688], ["C", "8j", 0.0867, 0.2346, 0.8702], ["O", "4h", 0, 0.3403, 0.5], ["O", "8j", 0.0614, 0.4244, 0.6444], ["O", "8j", 0.1331, 0.0682, 0.7059], ["O", "8j", 0.1535, 0.1538, 0.4532], ["O", "8j", 0.1654, 0.2634, 0.7602], ["O", "8j", 0.2084, 0.3617, 0.2289], ["N", "4h", 0, 0.3955, 0.5], ["N", "4i", 0.0945, 0, 0.2905], ["N", "4i", 0.3704, 0, 0.8274], ["H", "4g", 0, 0.0932, 0], ["H", "4g", 0, 0.3132, 0], ["H", "4i", 0.0136, 0, 0.2164], ["H", "4i", 0.3314, 0, 0.6682], ["H", "8j", 0.0761, 0.464, 0.1704], ["H", "8j", 0.0984, 0.0358, 0.3983], ["S", "8j", 0.1693, 0.13, 0.6891]], "relaxed_in": "r²SCAN+rVV10", "before_relaxation": {"source": "a measured one from the Crystallography Open Database", "space_group": "C2/m", "cell": {"a": 11.761, "b": 23.561, "c": 5.747, "beta": 91.35}, "sites": [["Ag", "4i", 0.2359, 0, 0.0572], ["Ag", "8j", 0.1392, 0.262, 0.3361], ["Ag", "8j", 0.1907, 0.3597, 0.8091], ["C", "4g", 0, 0.1436, 0], ["C", "4g", 0, 0.2612, 0], ["C", "8j", 0.0781, 0.172, 0.8653], ["C", "8j", 0.0829, 0.2322, 0.8643], ["O", "4h", 0, 0.3469, 0.5], ["O", "8j", 0.0633, 0.4242, 0.639], ["O", "8j", 0.1358, 0.0736, 0.7163], ["O", "8j", 0.1577, 0.1533, 0.4553], ["O", "8j", 0.1584, 0.2602, 0.7487], ["O", "8j", 0.214, 0.3578, 0.2147], ["N", "4h", 0, 0.3984, 0.5], ["N", "4i", 0.1022, 0, 0.2949], ["N", "4i", 0.3671, 0, 0.828], ["H", "4g", 0, 0.1041, 0], ["H", "4g", 0, 0.3007, 0], ["H", "4i", 0.045, 0, 0.2], ["H", "4i", 0.34, 0, 0.69], ["H", "8j", 0.0929, 0.4705, 0.149], ["H", "8j", 0.1, 0.0295, 0.38], ["S", "8j", 0.1693, 0.1321, 0.6941]]}}, "values": {"formation_energy_eV_per_atom": -0.485, "energy_above_hull_meV_per_atom": 346, "cohesive_energy_eV_per_atom": 4.28, "band_gap_eV": 2.36, "gap_is_direct": false, "least_direct_gap_eV": 2.42, "density_g_per_cm3": 3.99, "volume_Å3_per_atom": 10.73, "magnetic_order": "none", "covalent_groups_of_non_metals_per_formula_unit": {"C6H2O8S2": 1, "NO3": 1, "NH3": 2}, "dimensions_of_bonding": 3, "is_polar": false, "nearest_neighbours_Å": {"N–H": 1.02, "C–H": 1.08, "O–N": 1.24, "C–O": 1.29, "C–C": 1.38, "O–S": 1.46, "Ag–N": 2.1, "Ag–O": 2.31}, "neighbours": {"Ag1": "2 N at 2.10 and 2.11 Å (178° apart), 2 O at 2.81 Å and 2 Ag at 3.15 Å [AgN₂O₂, with angles of 66, 79, 99 and 178°; 2 more O at 3.33 Å]", "Ag2": "5 O at 2.43 to 2.52 Å and 3 C (1 at 2.50 and 2 at 2.86 Å) [1 more C at 3.17 Å]", "Ag3": "4 O at 2.31 to 2.40 Å and 1 Ag at 3.15 Å [AgO₄, with angles of 80 to 132°]", "C1": "1 H at 1.08 Å and 2 C at 1.38 Å (C–C–C 122°)", "C2": "1 H at 1.09 Å, 2 C at 1.44 Å (C–C–C 123°) and 2 Ag at 2.50 Å", "C3": "2 C at 1.38 and 1.43 Å (121° apart) and 1 S at 1.74 Å", "C4": "1 O at 1.29 Å, 2 C at 1.43 and 1.44 Å and 2 Ag at 2.86 Å", "O1": "1 N at 1.24 Å and 2 Ag at 2.52 Å", "O2": "1 N at 1.26 Å and 1 Ag at 2.31 Å (N–O–Ag 113°)", "O3": "1 S at 1.46 Å and 1 Ag at 2.81 Å (S–O–Ag 117°)", "O4 and O6": "1 S at 1.48 to 1.49 Å and 2 Ag at 2.35 to 2.52 Å", "O5": "1 C at 1.29 Å and 3 Ag (1 at 2.40, 1 at 2.43 and 1 at 2.47 Å)", "N1": "3 O (1 at 1.24 and 2 at 1.26 Å)", "N2 and N3": "3 H at 1.02 Å and 1 Ag at 2.10 to 2.11 Å", "H1 and H2": "1 C at 1.08 to 1.09 Å", "H3": "1 N at 1.02 Å, facing 2 O at 2.33 Å (N–H···O 125°)", "H4": "1 N at 1.02 Å, facing 2 O at 2.80 Å (N–H···O 113°, beyond van der Waals contact)", "H5": "1 N at 1.02 Å, facing 1 O at 2.13 Å (N–H···O 142°)", "H6": "1 N at 1.02 Å, facing 1 O at 1.96 Å (N–H···O 149°)", "S": "3 O (1 at 1.46, 1 at 1.48 and 1 at 1.49 Å) and 1 C at 1.74 Å"}, "lowest_mixture_of_other_formulas": [{"formula": "NH4HCO3", "space_group": "Pccn", "share_of_atoms": 0.357, "formation_energy_eV_per_atom": -0.965, "structure_is_from": "the Materials Project"}, {"formula": "CO2", "space_group": "Pa-3", "share_of_atoms": 0.236, "formation_energy_eV_per_atom": -1.384, "structure_is_from": "the Materials Project"}, {"formula": "C3H3O3N3", "space_group": "C2/c", "share_of_atoms": 0.2, "formation_energy_eV_per_atom": -0.711, "structure_is_from": "the Materials Project"}, {"formula": "Ag2S", "space_group": "P2_1/c", "share_of_atoms": 0.171, "formation_energy_eV_per_atom": -0.107, "structure_is_from": "the Materials Project"}, {"formula": "Ag", "share_of_atoms": 0.029}, {"formula": "C", "share_of_atoms": 0.007}], "energy_above_that_mixture_meV_per_atom": 346}, "measured": ["Measured at 295 K: a = 11.761 Å, b = 23.561 Å, c = 5.747 Å and β = 91.35° (Deng et al., Organometallics, 2011; COD 4064279). The relaxed volume is 5.6% smaller. In the measured cell, the relaxed fractional coordinates put every atom but H within 0.24 Å of its measured place, and every H within 0.39 Å. A measured place of H is often rough, above all where it was found with X-rays, which hardly see H and put it too near the atom that it is bonded to. One N atom's 3 nearest O in the measured crystal lie at a mean of 1.23 Å, and in the relaxed one the same atoms lie at a mean of 1.26 Å. Either the calculation or the measurement may be at fault, since published coordinates are often much less sure than the cell.", "Measured: volume 11.37 Å³/atom (295 K, diffraction)."], "notes_on_the_results": {"notes": ["DFT reaches this structure both by itself and after a learned potential has taken the relaxation's first steps. No distortion of lower symmetry was looked for, except any that an order of spins or orbitals brings, so the crystal may be unstable against one.", "Its volume ends 6% smaller than in the measured structure from which it began.", "Through its 2 O, Ag1 shares corners with 2 S. Through its 5 O, Ag2 shares edges with 2 Ag, and corners with 3 Ag (Ag–O–Ag 91 to 108°), 1 N and 2 S. Through its 4 O, Ag3 shares an edge with 1 Ag, and corners with 2 Ag (Ag–O–Ag 101 to 108°), 1 N and 2 S. Through its 3 O, N1 shares corners with 4 Ag. Through its 3 O, S shares corners with 5 Ag. That count leaves out C.", "The crystal's strongest bonds, judged by their lengths, formed layers before its relaxation, and now form a three-dimensional network. A bond that joins them, Ag–Ag, has shortened from 3.50 to 3.15 Å.", "No moments survive from a start with parallel spins.", "The band gap is indirect, from the zone-boundary point k = (0, 1, 0) to a point near k = (0.42, 0, −0.25). The least direct gap lies at a point near k = (0.26, 0, −0.07). Here k is in the reciprocal axes of the conventional cell."]}, "run_times": {"relaxation_and_ground_state": ["The learned potential PET-MAD, first guess at the structure, which DFT may not use (70 atoms): 33 s on 4 vCPUs (AMD EPYC).", "r²SCAN+rVV10 single point, 3 runs (70 atoms): from 18 s (12 k-points, spin-polarised) to 26 s (60 k-points) on 16 vCPUs, summing to 64 s.", "r²SCAN+rVV10 relaxation, 2 runs (70 atoms, 12 k-points, 9 steps): 29 to 52 s each on 16 vCPUs (AMD EPYC).", "r²SCAN+rVV10 single point with band energies, 3 runs (70 atoms, 12 k-points): from 17 s (bands at 15 k-points) to 32 s (bands at 42 k-points) on 16 vCPUs (AMD EPYC), summing to 76 s.", "Together these used 61 vCPU-minutes."]}}